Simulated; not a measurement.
{"property": "adsorption energy", "adsorbate": "ZrF4", "adsorbate_name": "zirconium tetrafluoride", "adsorbate_formula": "F4Zr", "surface": "bare Cu(111)", "series": ["Adsorption of compounds of Zr on bare Cu(111), changing the ligands", "Adsorption of the compounds MF4 on bare Cu(111), changing the central atom M", "Adsorption of ZrF4 on the metals, nitrides and oxides that meet in selective deposition, changing the surface"], "definition": "The energy of the slab with one adsorbate, less those of the relaxed clean slab and the free adsorbate, so that a negative one means binding. It has no zero-point, thermal or spin–orbit term.", "method": "Plane-wave PAW DFT, with a dipole correction and Gaussian smearing of 0.2 eV, extrapolated to none. r²SCAN+rVV10 relaxed the slabs at a cutoff of 570 eV with a shifted 2×2 mesh, and their energies are single points with a shifted 4×4 mesh. rev-vdW-DF2 and vdW-DF2 each relaxed the lowest structure and its references again, with no search of its own (so a looser form may be lower in it) and with the slab scaled to its own lattice, at 510 eV (570 for vdW-DF2). The free adsorbate is in a box, at Γ with 0.01 eV of smearing. The DFT code's cutoffs are the middle of a smooth edge, and its single points have its search for lower electronic states. The slab's runs have no spin.", "slab": "The slab was cut from the bulk crystal, with 4 atomic layers. The lowest 2 are held at the bulk's places. Its cell has 64 Cu, and one adsorbate on one side, which is 1.14 per nm².", "search": "The learned potential PET-MAD with D3 and another learned potential proposed poses from 208 starts and 48 further moves. DFT took a few steps in 10 trials, and went on to relax 4. The search was for the whole molecule, and didn't look for its reactions, whose products may lie much lower. Starts were put in contact, so a barrier may lie between the gas and a structure here.", "known_errors": "Against 16 measured energies of NH₃ and small organic molecules on Cu, Ag, Au and Pt, r²SCAN+rVV10 failed our check. It missed them by 0.22 eV on average (31% of their mean), always binding too strongly, and changes between like cases by 0.22 eV (42%). The other methods' errors in the energies were 11% in rev-vdW-DF2, 34% in vdW-DF2 and 55% in RPBE (4 cases). None of those adsorbates had F or Zr. Against the RPA on its own structures, on Cu, Ru, Mo and TiN, r²SCAN+rVV10 bound molecules more strongly by 0.42 eV on average (44%, in 38 cases), and atoms and radicals by 0.45 eV (12%, in 17). rev-vdW-DF2 did so by 21% and 13%. In 70 random cases, two searches that were at least as thorough as this one differed by over 0.05 eV in five (by up to 1.2 eV, or about 50%), and in a sixth only one of them found a minimum with the molecule whole. So a lower structure is missed in a few per cent or more. In 25 cases, 1.3 to 2 times the area moved the energy by 0.02 eV on average (1%), and 0.19 at most. On ten metallic faces two more held layers moved CO's and O's energies by 0.06 eV on average (2%), and by 0.13 at most.", "adsorption_energy_eV": {"r²SCAN+rVV10": -0.61, "rev-vdW-DF2": -0.33, "vdW-DF2": -0.31}, "agreement": "The 3 functionals agree on the sign. They span 0.30 eV, or 49% of r²SCAN+rVV10's value.", "log10_of_the_desorption_rate_per_s": {"about": "Only an estimate, which takes the binding energy for the barrier. Its prefactor of 1e16 per second is assumed, and could be off by two or three powers of ten. Each 0.1 eV of error in the energy is about another, and r²SCAN+rVV10 mostly binds too strongly, so the true rate is probably higher, and may lie outside the range. A reaction may come first.", "150 °C": {"r²SCAN+rVV10": 9, "range_over_the_functionals": [9, 12]}, "300 °C": {"r²SCAN+rVV10": 11, "range_over_the_functionals": [11, 13]}}, "in_r²SCAN+rVV10": {"geometry": {"about": "A bond here is a distance within 0.4 Å of the sum of two covalent radii, or 0.3 Å with H, and a partial one within about 0.7 Å.", "binding": "Its Zr is near enough to the surface's Cu for a long or partial bond.", "bonds_to_the_surface": {"adsorbate Zr (which had bonds to 4 F) to surface Cu": {"ang": [3.24], "bond_index_ICOBI": [0.09]}}, "height_of_its_lowest_F_over_the_outermost_Cu_ang": 2.59, "its_most_changed_bonds_free_and_adsorbed_ang": {"Zr–F": [[1.897, 1.926], [1.897, 1.926], [1.898, 1.926], [1.897, 1.891]]}, "largest_move_in_the_slab_but_for_H_ang": {"Cu": 0.02}, "shortest_distance_to_its_periodic_images_ang": 6.78}, "parts_of_the_energy_eV": {"straining_the_slab": 0.01, "straining_the_adsorbate": 0.22, "joining_the_two_in_those_shapes": -0.84}, "rVV10's_term_within_the_whole_eV": -0.32, "bader_charges_e": {"net_on_the_adsorbate's_atoms": -0.15, "at_its_closest_bonds_before_and_after": {"adsorbate Zr (which had bonds to 4 F)": [2.75, 2.71], "surface Cu": [-0.03, -0.02]}}, "dipole_of_the_free_adsorbate_debye": 0.0, "work_function_clean_and_covered_eV": [4.93, 5.34], "d_band_centre_of_the_clean_site_from_the_fermi_level_eV": {"Cu": -2.6}, "vibrations": {"about": "Harmonic and unscaled. The slab is fixed. Modes against the surface are rough, and those under 100 cm⁻¹ aren't listed.", "free_per_cm": [677, 674, 674, 666, 169, 168, 168, 160, 160], "adsorbed_per_cm": [666, 612, 612, 605, 181, 178, 178, 127, 127], "change_of_zero_point_energy_on_adsorption_eV": 0.0}, "other_relaxed_structures": [{"binding": "Its Zr is bonded to 2 Cu of the surface; 2 of its F are each bonded to 1 Cu of the surface.", "closest_bonds": ["adsorbate Zr (which had bonds to 4 F) to surface Cu, 2.99 Å", "adsorbate Zr (which had bonds to 4 F) to surface Cu, 2.99 Å"], "energy_from_the_same_zero_eV": -0.6}, {"binding": "Its Zr is bonded to 1 Cu of the surface; 2 of its F are each bonded to 1 Cu of the surface.", "closest_bonds": ["adsorbate Zr (which had bonds to 4 F) to surface Cu, 2.76 Å", "adsorbate F (which had bonds to 1 Zr) to surface Cu, 2.19 Å"], "energy_from_the_same_zero_eV": -0.55}], "structure": {"about": "In Å, from the slab's nearest atom, with z along the outward normal.", "cell_ang": [[10.07, 0.0, 0.0], [-5.035, 8.721, 0.0], [0.0, 0.0, 27.0]], "adsorbate": ["Zr 1.27 -0.73 2.90", "F 2.91 0.22 2.56", "F 1.26 -2.63 2.57", "F -0.37 0.22 2.57", "F 1.28 -0.74 4.79"], "nearest_atoms_of_the_slab": ["Cu 0.00 0.00 0.00", "Cu 2.51 0.00 0.00", "Cu 1.26 -2.18 0.00", "Cu 5.04 0.00 -0.03", "Cu 2.52 -4.37 -0.03", "Cu 3.78 2.19 -0.03", "Cu -0.01 -4.36 -0.03", "Cu -1.26 2.19 -0.03", "Cu -2.52 0.00 -0.03", "Cu 3.78 -2.18 -0.04", "Cu 1.26 2.19 -0.04", "Cu -1.27 -2.18 -0.04"]}}, "as_the_other_functionals_relaxed_it": {"rev-vdW-DF2": {"lattice_longer_by_percent": 1.3, "distance_from_its_Zr_to_Cu_ang": 3.49}, "vdW-DF2": {"lattice_longer_by_percent": 5.4, "binding": "No atom of it is within bonding distance of the surface, and it has no ordinary hydrogen bond.", "distance_from_its_Zr_to_Cu_ang": 3.96}}, "orbital_levels_from_the_vacuum_eV": {"about": "An empty level within 1.2 eV of the vacuum is left out.", "r²SCAN+rVV10": {"free_adsorbate": {"highest_filled": -10.62, "lowest_empty": -2.0}}}, "runs_below": "They are those on the slab with its adsorbate, and any that ran out of memory. The references' had like inputs, and are left out with their warnings. The first steps were stopped after six on purpose, which the DFT code can call a failure.", "run_times": ["relaxations with a learned potential, and not DFT (69 atoms): 12 s on one shared H100.", "search for poses with the learned potential PET-MAD-S 1.6.0 and D3 (69 atoms): 706 s on 16 vCPUs (AMD EPYC).", "r²SCAN+rVV10 first steps from several poses in the DFT code, 3 runs (69 atoms): 317 to 641 s each on 8 vCPUs (AMD EPYC).", "r²SCAN+rVV10 relaxation, 2 runs (69 atoms): 90 to 247 s each on 8 vCPUs (AMD EPYC, Intel Xeon).", "r²SCAN+rVV10 forces at displaced structures, for vibrations, in the DFT code, 2 runs (69 atoms): 2,070 to 3,722 s each on 8 vCPUs (AMD EPYC).", "r²SCAN+rVV10 single point, 4 runs (69 atoms): 281 to 784 s each on 16 vCPUs (AMD EPYC).", "rev-vdW-DF2 relaxation (69 atoms): 178 s on 8 vCPUs (AMD EPYC).", "rev-vdW-DF2 single point (69 atoms): 76 s on 16 vCPUs (AMD EPYC).", "vdW-DF2 relaxation (69 atoms): 318 s on 8 vCPUs (AMD EPYC).", "vdW-DF2 single point (69 atoms): 99 s on 16 vCPUs (AMD EPYC)."]}